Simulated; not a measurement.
{"title": "HF replacing H on (*Si)(*SiH)₂SiH, with a second HF as the proton's relay, on Si(110), with one H on each top Si atom", "sort": "exchange of an end group", "process": "chemical etching, by neutral molecules or atoms in a vacuum, with no ions, light or solvent", "equation": "(*Si)(*SiH)₂SiH + HF(g) + HF(g) → (*Si)(*SiH)₂SiF + HF(g) + H₂(g)", "notation": "A star marks an atom that is bound to the rest of the solid, a dot a dangling bond, and (g) one molecule or atom in the gas.", "surface": "Si(110), with one H on each top Si atom.", "molecules": ["HF, hydrogen fluoride"], "series": [{"series": "A molecule breaks one of a surface atom's bonds (the etchant: HF; the surface: Si(110), with one H on each top Si atom; the site: 1; the bond: to H; the atom's end groups: H; the atom's bonds to the solid: 3)", "what_changes": "the proton's relay", "here": "HF"}, {"series": "A molecule breaks one of a surface atom's bonds (the etchant: HF; the proton's relay: HF; the atom's end groups: H; the atom's bonds to the solid: 3; the kind of bond: an end group's)", "what_changes": "the surface and its site", "here": "Si(110), with one H on each top Si atom; site 1; (*Si)(*SiH)₂SiH; bond to H"}], "method": {"slab": "The slab was cut from the bulk crystal, with 5 atomic layers and an H-capped back. The lowest layer and its H are held. For this record DFT relaxed all but the 24 held atoms of the slab's 84 (Si₆₀H₂₄), in a periodic cell of 11.53 by 10.87 Å at 90° (1.25 nm²) that is 27.5 Å high. The cell's sides and the held atoms' places were set beforehand, with our DFT code, another plane-wave PAW code.", "dft": "Plane-wave PAW DFT in VASP 6.6.1, with a cutoff of 500 eV, a 2×2 mesh of k-points shifted from Γ by 0.5 and 0.5 of a step, Gaussian smearing of 0.01 eV and a dipole correction. Each gas is one molecule in a box, at the same cutoff. The PAW datasets are VASP's F_GW_new, H_GW and Si, whose projectors are applied in real space on slabs. Structures were converged on r²SCAN+rVV10's own forces, to 0.03 eV/Å unless a doubt says otherwise, by our optimiser, in which a learned potential only chooses the next point. Each energy is then a single point from a fresh start, with its total moment held at a whole number. Where a closed shell on a slab had orbitals that polarise easily, or a narrow gap, a start with opposed moments was tried too, and a triplet if that won, if the gap was narrow or, in r²SCAN+rVV10, if one atom had filled and empty levels close together. A molecule with a small gap was tried at other total moments. Other methods began from r²SCAN+rVV10's moments, and on a slab kept an open shell's total. The lowest state is given, and that search can miss a lower one. The values in HSE06-D3(BJ), rev-vdW-DF2 and RPBE are such single points on r²SCAN+rVV10's structures, and not those methods' own minima or saddles. RPBE has no dispersion term, so can put a state that dispersion binds, as it does a large adsorbed molecule, far too high. The values on a finer k-mesh are single points on the same structures. Short launches in RPBE start each run, seed its spins, and print the charges of r²SCAN+rVV10's orbitals, which they then hold still. Their energies and forces, of which VASP can warn, aren't used. HSE06's exact exchange is on VASP's coarser grid (PRECFOCK = Fast), which by an estimate puts about 1% of such cases off by 0.02 to 0.05 eV, or over 10% of a small value.", "search": "Paths were searched with the potential PET-MAD (PET-MAD-S 1.6, learned from r²SCAN without spin), with D3(BJ) added. From 1 choice of reacting atoms it relaxed 171 poses with the bonds half made, tried to climb from 21 of them to saddles, and drove the bonds from 16 other starts, and found 37 paths, repeats included. 2 of the lowest paths were then tried in DFT. The record gives one that runs downhill from the gas if there is one, and otherwise the lowest, preferring those without side reactions. Each saddle has a negative curvature in DFT, and was followed down on both sides. A lower path, or another reaction altogether, may exist. Any barrier between the gas and the path's start wasn't searched for in DFT. Beside those counts, a second search from 34 new starts, with another learned potential, offered DFT one further path. The path that is given came from it. The lowest product was also sought by a second search, from new starts.", "clusters": "A value “on a cluster” is the slab's in HSE06-D3(BJ), plus the named method's less HSE06-D3(BJ)'s on H12F2Si4, which is cut from each structure around the reacting atoms, with H on its 7 cut bonds. A gas is its own cluster. Those runs are PySCF's, all-electron and scalar-relativistic (X2C), with density fitting and no counterpoise correction. The functionals are in x2c-TZVPPall with added diffuse functions, and the VV10 and rVV10 terms are evaluated on densities that were converged without them. CCSD(T) is on restricted Hartree–Fock orbitals in x2c-TZVPPall, with a frozen core, and without the empty natural orbitals that MP2 and HSE06 hardly fill. MP2 adds those orbitals and the step to x2c-QZVPPall with diffuse functions, without extrapolating. Whatever the cluster leaves out, such as most of a molecule's binding by dispersion, stays the hybrid's. As a test of the cut, the change from r²SCAN+rVV10 to HSE06-D3(BJ) in the barrier differs by 0.03 eV between cluster and slab, or 2% of that value. In six steps of deposition, ωB97M-V's values on a cluster lay a mean 0.07 eV (6%) from its values on the whole slab in our DFT code, mostly binding more, and 0.19 eV (25%) for one adsorption.", "zero_point_terms": "They are harmonic, from the vibrations of 11 atoms at and around the reacting bonds, with all the others held. DFT's are from central differences of 0.03 Å, which soften the turning of an X–H, so that a free H₂'s or HF's reads up to about 200i cm⁻¹. "}, "known_errors": ["Where 17 saddles from the same search were set against experiments, mostly for small molecules on silicon and metals, r²SCAN+rVV10's energy from the gas was off by 0.38 eV on average (70% of their mean size), and too low in 16. Against seven measured activation energies of eliminations from silanes, halodisilanes and germanes in the gas, r²SCAN+rVV10 with zero-point terms was off by 0.18 eV on average (8%), and missed our mark on the changes between like reactions (0.28 eV off, or about 100% of their mean size). On those molecules ωB97M-V (7%) and CCSD(T) (5%) met our marks. The highest step of one atom's removal didn't predict the measured activation energies of eight whole etches of Si and SiO₂, and missed our mark. Three of those, all by halogens or their atoms, had a stage for which no path to a stable product was found, and the other five were off by 0.8 eV on average (about 80%). These checks, and any counts of repeated searches, are from calculations in our DFT code, another code. The quickest 26 of 28 steps that were searched afresh in both codes had the same sort of outcome, though in one a search found only a part of the path. Their r²SCAN+rVV10 barriers and other energies differed by a mean 0.018 eV (under 2%), and by at most 0.05 eV but for two reaction energies (0.13 and 0.28 eV), whose searches probably found different products. The other 2 weren't compared.", "In a random 44 steps with a whole barrier, a harder search from another seed moved that by a mean 0.04 eV (3%), and lowered no highest saddle by over 0.05 eV, but in two it found only a barrier 0.3 or 0.5 eV (5 or 48%) higher. Of eight with a partial or stray path, it lowered one by 1.05 eV (75% of those barriers' mean). Of 11 with no barrier, it gave a saddle in one. ", "Energies are electronic ones, extrapolated to no smearing, with no zero-point, thermal or entropy terms and no spin–orbit coupling. They hold for this slab and coverage, and the slab's size wasn't varied for this case."], "reacting_bonds": {"mechanism_searched": "The reacting Si atom gains F, and the H atom from which it parts gains H. The proton goes by way of a second HF, which takes it and gives up one of its own.", "site_and_mechanism": "by a relay", "bonds_to_form": ["Si49–F85", "F87–H86", "H73–H88"], "bonds_to_break": ["F85–H86", "F87–H88", "Si49–H73"]}, "outcome": "One saddle was found on the path.", "values": [{"quantity": "barrier", "definition": "The energy of the saddle less that of the adsorbed complex. The path itself starts 0.03 eV above the latter, and no barrier between those two was calculated.", "eV": {"r²SCAN+rVV10": 1.27, "CCSD(T) on a cluster": 1.72, "HSE06-D3(BJ)": 1.46, "rev-vdW-DF2": 1.15, "RPBE": 1.41, "ωB97M-V on a cluster": 1.52, "r²SCAN+rVV10 on a finer k-mesh": 1.27}, "agreement": "The slab's 3 methods with dispersion span 0.31 eV, or 24% of r²SCAN+rVV10's value.", "zero_point_term_to_add_eV": {"r²SCAN+rVV10": -0.09}}, {"quantity": "saddle's energy from the gas", "definition": "The energy of the saddle less that of the reactants apart. It's negative where the saddle lies below the gas's level.", "eV": {"r²SCAN+rVV10": 0.72, "CCSD(T) on a cluster": 1.34, "HSE06-D3(BJ)": 0.99, "rev-vdW-DF2": 0.67, "RPBE": 1.26, "ωB97M-V on a cluster": 1.09, "r²SCAN+rVV10 on a finer k-mesh": 0.72}, "agreement": "The slab's 3 methods with dispersion agree on the sign, and span 0.32 eV, or 44% of r²SCAN+rVV10's value. RPBE, without dispersion, has the same sign as r²SCAN+rVV10.", "zero_point_term_to_add_eV": {"r²SCAN+rVV10": 0.03}}, {"quantity": "reverse barrier", "definition": "The energy of the saddle less that of the path's end.", "eV": {"r²SCAN+rVV10": 2.08, "CCSD(T) on a cluster": 2.55, "HSE06-D3(BJ)": 2.14, "rev-vdW-DF2": 1.98, "RPBE": 2.19, "ωB97M-V on a cluster": 2.34, "r²SCAN+rVV10 on a finer k-mesh": 2.08}, "agreement": "The slab's 3 methods with dispersion span 0.16 eV, or 8% of r²SCAN+rVV10's value.", "zero_point_term_to_add_eV": {"r²SCAN+rVV10": 0.06}}, {"quantity": "adsorption energy", "definition": "The energy of the adsorbed complex less that of the reactants apart. It's negative where the gas binds, before it reacts. Only places near the reacting sites were searched.", "eV": {"r²SCAN+rVV10": -0.55, "CCSD(T) on a cluster": -0.39, "HSE06-D3(BJ)": -0.47, "rev-vdW-DF2": -0.48, "RPBE": -0.15, "ωB97M-V on a cluster": -0.43, "r²SCAN+rVV10 on a finer k-mesh": -0.54}, "agreement": "The slab's 3 methods with dispersion agree on the sign, and span 0.08 eV, or 15% of r²SCAN+rVV10's value. RPBE, without dispersion, has the same sign as r²SCAN+rVV10.", "zero_point_term_to_add_eV": {"r²SCAN+rVV10": 0.12}}, {"quantity": "reaction energy", "definition": "The energy of the products apart less that of the reactants apart. It's negative where the step releases energy. The surface after was relaxed from this path's end, and may not be in its lowest form.", "eV": {"r²SCAN+rVV10": -1.01, "CCSD(T) on a cluster": -0.91, "HSE06-D3(BJ)": -0.82, "rev-vdW-DF2": -0.98, "RPBE": -0.85, "ωB97M-V on a cluster": -0.93, "r²SCAN+rVV10 on a finer k-mesh": -1.01}, "agreement": "The slab's 3 methods with dispersion agree on the sign, and span 0.19 eV, or 19% of r²SCAN+rVV10's value. RPBE, without dispersion, has the same sign as r²SCAN+rVV10.", "zero_point_term_to_add_eV": {"r²SCAN+rVV10": -0.12}}, {"quantity": "reaction energy before anything leaves", "definition": "The energy of the path's end less that of the reactants apart.", "eV": {"r²SCAN+rVV10": -1.35, "CCSD(T) on a cluster": -1.21, "HSE06-D3(BJ)": -1.15, "rev-vdW-DF2": -1.31, "RPBE": -0.93, "ωB97M-V on a cluster": -1.26, "r²SCAN+rVV10 on a finer k-mesh": -1.35}, "agreement": "The slab's 3 methods with dispersion agree on the sign, and span 0.20 eV, or 15% of r²SCAN+rVV10's value. RPBE, without dispersion, has the same sign as r²SCAN+rVV10.", "zero_point_term_to_add_eV": {"r²SCAN+rVV10": -0.04}}, {"quantity": "desorption energy of what leaves", "definition": "The energy of the products apart less that of the path's end. It includes the surface's relaxation afterwards, and no barrier to it was searched for.", "eV": {"r²SCAN+rVV10": 0.34, "CCSD(T) on a cluster": 0.3, "HSE06-D3(BJ)": 0.33, "rev-vdW-DF2": 0.33, "RPBE": 0.08, "ωB97M-V on a cluster": 0.32, "r²SCAN+rVV10 on a finer k-mesh": 0.34}, "agreement": "The slab's 3 methods with dispersion agree on the sign, and span 0.01 eV, or 3% of r²SCAN+rVV10's value. RPBE, without dispersion, has the same sign as r²SCAN+rVV10.", "zero_point_term_to_add_eV": {"r²SCAN+rVV10": -0.09}}], "rate_constants": {"about": "log₁₀ of rates in s⁻¹ over one saddle at one site, by harmonic transition-state theory. Each takes its method's energies, and r²SCAN+rVV10's quantum vibrations of the atoms that the zero-point terms cover, with those under 50 cm⁻¹ raised to that. The spread is that of the methods with dispersion. It isn't the whole error, since tunnelling, other paths, anharmonic motion and the other atoms' entropy are left out. None is given where a barrier is too low for the theory, or from a molecule that the method binds by under 3kT. They haven't been checked against measurements, and aren't rates of growth or etching.", "tables": [{"of": "From the adsorbed complex over the saddle. The molecule can desorb instead, so this doesn't rank gases by how readily they react.", "rates": [{"celsius": 25, "log10_per_second": {"r²SCAN+rVV10": -8.3, "CCSD(T) on a cluster": -16.0, "HSE06-D3(BJ)": -11.6, "rev-vdW-DF2": -6.3, "RPBE": null, "ωB97M-V on a cluster": -12.6}, "spread_in_decades": 9.7}, {"celsius": 250, "log10_per_second": {"r²SCAN+rVV10": 0.0, "CCSD(T) on a cluster": -4.4, "HSE06-D3(BJ)": -1.9, "rev-vdW-DF2": 1.1, "RPBE": null, "ωB97M-V on a cluster": -2.5}, "spread_in_decades": 5.5}, {"celsius": 600, "log10_per_second": {"r²SCAN+rVV10": 4.3, "CCSD(T) on a cluster": 1.7, "HSE06-D3(BJ)": 3.2, "rev-vdW-DF2": 5.0, "RPBE": null, "ωB97M-V on a cluster": 2.8}, "spread_in_decades": 3.3}]}, {"of": "Backwards from the path's end over the saddle. The molecule can desorb instead, so this doesn't rank gases by how readily they react.", "rates": [{"celsius": 25, "log10_per_second": {"r²SCAN+rVV10": -26.0, "CCSD(T) on a cluster": -33.9, "HSE06-D3(BJ)": -27.1, "rev-vdW-DF2": -24.3, "RPBE": null, "ωB97M-V on a cluster": -30.5}, "spread_in_decades": 9.6}, {"celsius": 250, "log10_per_second": {"r²SCAN+rVV10": -11.3, "CCSD(T) on a cluster": -15.8, "HSE06-D3(BJ)": -11.9, "rev-vdW-DF2": -10.3, "RPBE": null, "ωB97M-V on a cluster": -13.8}, "spread_in_decades": 5.5}, {"celsius": 600, "log10_per_second": {"r²SCAN+rVV10": -3.7, "CCSD(T) on a cluster": null, "HSE06-D3(BJ)": -4.0, "rev-vdW-DF2": -3.1, "RPBE": null, "ωB97M-V on a cluster": -5.2}}]}]}, "notes": ["A separate search over sites and conformers found no product of this equation alone that lies more than 0.05 eV below this path's."], "states": {"about": "All of these are r²SCAN+rVV10's, unless a key names another method. An atom's number is its place in the cell, and a bonded neighbour is any atom within about 1.3 times the sum of the covalent radii, which at a saddle can be a mere contact. Energies count from the surface before the step, with any arriving gas far away. An imaginary wavenumber is from DFT's curvature along a direction that the optimiser's model gave, so its size is roughly a lower limit. Stiff vibrations are the harmonic ones above 1300 cm⁻¹, of the atoms around the reacting bonds alone. A slab's gap and edges are those of the whole thin slab at its k-points, surface states and underside included, so they aren't the material's own. Those points omit Γ, so they can overstate even the slab's gap, and serve only to compare states. Where a molecule has no bound empty level, its LUMO is a state of its box. The dipole is the whole cell's, and is positive where its positive end is on top. Bader's charges are left out where their basins were doubtful, and on a slab with covalent bonds between like atoms, where their signs can mislead. Hirshfeld's are on another scale, and are usually several times smaller. ", "in_order": [{"state": "the surface before the step", "is": "a minimum", "lengths_Å": {"Si49–H73": 1.49}, "stiff_vibrations_per_cm": [2145, 2146, 2150], "bonded_neighbours_Å": {"Si49": "H73 1.49, Si56 2.34, Si58 2.34, Si46 2.35", "H73": "Si49 1.49"}, "hirshfeld_charges_e": {"Si49": 0.07, "H73": -0.07}, "gap_eV": {"r²SCAN+rVV10": 2.07, "HSE06-D3(BJ)": 2.51}, "band_edges_from_the_vacuum_eV": {"r²SCAN+rVV10": {"highest_filled": -5.31, "lowest_empty": -3.23}, "HSE06-D3(BJ)": {"highest_filled": -5.54, "lowest_empty": -3.03}}, "dipole_e_Å": 0.0}, {"state": "the first arriving gas", "is": "a molecule of HF", "lengths_Å": {"F85–H86": 0.92}, "stiff_vibrations_per_cm": [4055], "bonded_neighbours_Å": {"F85": "H86 0.92", "H86": "F85 0.92"}, "hirshfeld_charges_e": {"F85": -0.22, "H86": 0.22}, "homo_lumo_gap_eV": {"r²SCAN+rVV10": 9.72, "HSE06-D3(BJ)": 10.73}}, {"state": "the second arriving gas", "is": "a molecule of HF", "lengths_Å": {"F87–H88": 0.92}, "stiff_vibrations_per_cm": [4055], "bonded_neighbours_Å": {"F87": "H88 0.92", "H88": "F87 0.92"}, "hirshfeld_charges_e": {"F87": -0.22, "H88": 0.22}, "homo_lumo_gap_eV": {"r²SCAN+rVV10": 9.72, "HSE06-D3(BJ)": 10.73}}, {"state": "the adsorbed complex", "is": "a minimum off the path, the lowest that was found with the gas whole, which may lie at another site", "energy_eV": -0.55, "lengths_Å": {"F87–H86": 1.72, "F85–H86": 0.94, "F87–H88": 0.94, "H88–H73": 1.59, "H88–Si49": 2.67}, "stiff_vibrations_per_cm": [2029, 2152, 2168, 3573, 3758], "bonded_neighbours_Å": {"Si49": "H73 1.51, Si58 2.34, Si56 2.34, Si46 2.35", "H73": "Si49 1.51", "F85": "H86 0.94", "H86": "F85 0.94", "F87": "H88 0.94", "H88": "F87 0.94"}, "hirshfeld_charges_e": {"Si49": 0.07, "H73": -0.07, "F85": -0.21, "H86": 0.14, "F87": -0.14, "H88": 0.16}, "gap_eV": {"r²SCAN+rVV10": 2.07, "HSE06-D3(BJ)": 2.51}, "dipole_e_Å": -0.29}, {"state": "the path's start", "is": "a minimum", "energy_eV": -0.51, "lengths_Å": {"Si49–F85": 3.63, "F87–H86": 1.72, "H73–H88": 1.59, "F85–H86": 0.94, "F87–H88": 0.94, "Si49–H73": 1.51}}, {"state": "the saddle", "is": "a saddle", "energy_eV": 0.72, "lengths_Å": {"Si49–F85": 1.99, "F87–H86": 1.11, "H73–H88": 0.92, "F85–H86": 1.18, "F87–H88": 1.26, "Si49–H73": 1.7}, "angles_deg": {"H86–F85–Si49": 111, "H73–Si49–F85": 79, "F85–H86–F87": 159, "H88–F87–H86": 82, "F87–H88–H73": 165, "Si49–H73–H88": 124}, "imaginary_wavenumber_per_cm": 930, "stiff_vibrations_per_cm": [1411, 1425, 1808, 2162, 2164, 2312], "bonded_neighbours_Å": {"Si49": "H73 1.70, F85 1.99, Si56 2.34, Si58 2.34, Si46 2.42", "H73": "H88 0.92, Si49 1.70", "F85": "H86 1.18, Si49 1.99", "H86": "F87 1.11, F85 1.18", "F87": "H86 1.11, H88 1.26", "H88": "H73 0.92, F87 1.26"}, "hirshfeld_charges_e": {"Si49": 0.16, "H73": -0.06, "F85": -0.16, "H86": 0.13, "F87": -0.14, "H88": 0.07}, "gap_eV": {"r²SCAN+rVV10": 2.01, "HSE06-D3(BJ)": 2.45}, "dipole_e_Å": -0.15}, {"state": "the path's end", "is": "a minimum", "energy_eV": -1.35, "lengths_Å": {"Si49–F85": 1.65, "F87–H86": 0.93, "H73–H88": 0.75, "F85–H86": 1.73, "F87–H88": 3.05, "Si49–H73": 4.52}, "stiff_vibrations_per_cm": [2151, 2161, 3795, 4351], "bonded_neighbours_Å": {"Si49": "F85 1.65, Si58 2.34, Si46 2.34, Si56 2.35", "H73": "H88 0.75", "F85": "Si49 1.65", "H86": "F87 0.93", "F87": "H86 0.93", "H88": "H73 0.75"}, "hirshfeld_charges_e": {"Si49": 0.17, "H73": -0.01, "F85": -0.15, "H86": 0.14, "F87": -0.22, "H88": 0.0}, "gap_eV": {"r²SCAN+rVV10": 2.08, "HSE06-D3(BJ)": 2.51}, "dipole_e_Å": -0.33}, {"state": "the surface after the step", "is": "a minimum", "lengths_Å": {"Si49–F85": 1.62}, "stiff_vibrations_per_cm": [2147, 2149], "bonded_neighbours_Å": {"Si49": "F85 1.62, Si58 2.34, Si56 2.34, Si46 2.35", "F85": "Si49 1.62"}, "hirshfeld_charges_e": {"Si49": 0.18, "F85": -0.19}, "gap_eV": {"r²SCAN+rVV10": 2.08, "HSE06-D3(BJ)": 2.51}, "band_edges_from_the_vacuum_eV": {"r²SCAN+rVV10": {"highest_filled": -5.45, "lowest_empty": -3.37}, "HSE06-D3(BJ)": {"highest_filled": -5.69, "lowest_empty": -3.18}}, "dipole_e_Å": -0.1}, {"state": "the first leaving gas", "is": "a molecule of HF", "lengths_Å": {"F87–H86": 0.92}, "stiff_vibrations_per_cm": [4050], "bonded_neighbours_Å": {"H86": "F87 0.92", "F87": "H86 0.92"}, "hirshfeld_charges_e": {"H86": 0.22, "F87": -0.22}, "homo_lumo_gap_eV": {"r²SCAN+rVV10": 9.72, "HSE06-D3(BJ)": 10.73}}, {"state": "the second leaving gas", "is": "a molecule of H₂", "lengths_Å": {"H73–H88": 0.74}, "stiff_vibrations_per_cm": [4377], "bonded_neighbours_Å": {"H73": "H88 0.74", "H88": "H73 0.74"}, "hirshfeld_charges_e": {"H73": 0.0, "H88": 0.0}, "homo_lumo_gap_eV": {"r²SCAN+rVV10": 10.86, "HSE06-D3(BJ)": 11.46}}]}, "structures": {"about": "Positions in Å of the reacting groups and the atoms that hold them, with the vacuum along +z. The minima and saddles are r²SCAN+rVV10's. The slab is periodic in its plane, so two bonded atoms may be printed a cell apart.", "the path's start": "Si46 5.76 2.72 12.95; Si49 5.76 4.12 14.83; Si56 3.82 5.44 14.87; Si58 7.69 5.44 14.88; H73 5.78 3.18 16.02; F85 5.88 5.83 18.03; H86 5.28 5.14 18.20; F87 4.37 3.68 18.02; H88 4.78 3.37 17.23", "the saddle": "Si46 5.77 2.79 13.00; Si49 5.77 4.18 14.99; Si56 3.80 5.44 14.88; Si58 7.74 5.44 14.88; H73 5.76 2.60 15.62; F85 5.77 4.56 16.94; H86 5.76 3.56 17.57; F87 5.75 2.48 17.79; H88 5.76 2.41 16.52", "the path's end": "Si46 5.76 2.71 12.94; Si49 5.77 4.11 14.82; Si56 3.83 5.42 14.89; Si58 7.70 5.44 14.86; H73 5.98 0.91 18.00; F85 5.81 3.12 16.14; H86 4.64 3.22 17.41; F87 3.91 3.47 17.93; H88 5.54 0.98 18.60"}, "run_times": ["search for the step's paths with the learned potential PET-MAD and D3(BJ) (88 atoms): 952 s on 16 vCPUs (Intel Xeon).", "starts for a second search with the learned potential PET-MAD and D3(BJ) (88 atoms): 332 s on 8 vCPUs (AMD EPYC).", "searches for saddles and their ends with a learned potential, and not DFT (88 atoms): 24 s on one shared H100.", "single points on a second search's paths with the learned potential PET-MAD and D3(BJ) (88 atoms): 35 s on 4 vCPUs (AMD EPYC).", "search for the lowest product with the learned potential PET-MAD and D3(BJ), 2 runs (86 to 88 atoms): 144 to 149 s each on 16 vCPUs (AMD EPYC, Intel Xeon).", "first guesses at the step's saddles with the learned potential PET-MAD and D3(BJ) (86 atoms): 193 s on 16 vCPUs (AMD EPYC).", "relaxations with a learned potential, and not DFT (84 atoms): 13 s on one shared H100.", "checks of the proposed structures with the learned potential PET-MAD and D3(BJ) (86 atoms): 21 s on 8 vCPUs (AMD EPYC).", "single points of a molecule or a capped cluster in HSE06-D3(BJ), ωB97M-V, r²SCAN+rVV10, in a triple-zeta basis, in PySCF, 8 runs (2 to 18 atoms): 7 to 119 s each on 8 vCPUs (AMD EPYC).", "CCSD(T) of a molecule or a capped cluster in a triple-zeta basis, with MP2 in a quadruple-zeta one, in PySCF, 8 runs (2 to 18 atoms): 5 to 305 s each on 8 vCPUs (AMD EPYC)."]}